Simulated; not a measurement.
{"material": "amorphous Ti₆₆Al₂₃Hf₁₁ oxide", "family": "amorphous high-κ oxides", "design": {"base": "Ti", "second": "Al", "second_percent": 23, "third": "Hf", "third_percent": 11, "fourth": null, "fourth_percent": 0, "nitrogen": 0}, "nominal_atomic_percent": {"Al": 7.97, "Hf": 3.81, "O": 65.34, "Ti": 22.88}, "method": "One cell of this glass, which learned potentials quenched from the melt and DFT then relaxed. One cell's values scatter about the glass's. Springs kept the hot anions from pairing. So fast a quench leaves more disorder than a real glass has, and the composition may really crystallise or unmix. VASP then calculated the cells in r²SCAN+rVV10 at one k-point, without spin. A cell counts as relaxed if no force is over 0.15 eV/Å. A learned potential proposes how the ions follow a strain or a field, and directions in which it slides are pinned. That can leave one cell's modulus a fifth too high. The moduli are Voigt's averages, an upper bound. Neighbours are counted within 1.32 times the cation's usual distance to its three nearest anions, and their means are over the cations. The mean bond length averages each kind of bond's median. The formation energy is from the elements' crystals and molecules, whose runs had their own cutoff and k-meshes, with no correction. The electrons' responses are plain r²SCAN's. The spectrum is of independent electrons on a finer mesh, with the empty bands raised by HSE06's shift. Tauc's line is fitted where α is 30,000 to 200,000 per cm, and no gap is given where it ends well below the cells' lowest transitions. The index is at 633 nm, from ε∞ in a finite field, with that spectrum's dispersion.", "check_against_measurements": {"summary": "Against measurements on dense films and bulk glasses of oxides and oxynitrides, this method's mean error, and its root-mean-square error in a change, were: density 1% low and 5% (45 cases); Young's modulus 18% low and 21% (29 cases); index 1% high and 3% (34 cases); dielectric constant κ 3% low and 37% (76 cases); Tauc gap 13% low and 23% (31 cases, and 1 with no value). Over amorphous materials of all sorts, they were 1% high and 2% for 50 bond lengths, and 1% high and 13% for 53 coordination numbers. No formation energy or thermal conductivity was compared.", "properties": {"density": {"bar": "met", "least_change_taken_as_resolved": "12%"}, "Young's modulus": {"bar": "missed, with an error in a change of 21% (23% among films), against a bar of 11% and 64% for predicting no change", "least_change_taken_as_resolved": "26%"}, "refractive index": {"bar": "missed, with an error in a change of 4.1% among films, against a bar of 3.5% and 19% for predicting no change", "least_change_taken_as_resolved": "7%"}, "dielectric constant κ": {"bar": "missed, with an error in a change of 37% (45% among films), against a bar of 15% and 90% for predicting no change", "least_change_taken_as_resolved": "57%"}, "Tauc gap": {"bar": "missed, with an error in a change of 23%, against a bar of 9% and 39% for predicting no change", "least_change_taken_as_resolved": "26%"}, "mean bond length": {"bar": "missed, with an error in a change of 2.7% among films, against a bar of 2% and 22% for predicting no change", "least_change_taken_as_resolved": "4%"}, "mean coordination number": {"bar": "missed, with an error in a change of 13% (15% among films), against a bar of 10% and 69% for predicting no change", "least_change_taken_as_resolved": "17%"}}}, "atoms_in_the_cell": {"Al": 8, "Hf": 4, "O": 66, "Ti": 23}, "density_g_per_cm3": 4.44, "mean_coordination": 5.629, "mean_bond_length_angstrom": 1.944, "formation_energy_ev_per_atom": -3.32, "failures": ["It gave no elastic constants. They came out unstable, which this method's noise can cause."], "structure_from_the_learned_potential": {"cubic_cell_side_angstrom": 10.496, "positions_angstrom": {"Al": [[8.276, 7.469, 5.177], [3.079, 3.541, 3.017], [6.037, 9.373, 3.088], [7.728, 4.333, 9.732], [3.454, 2.184, 5.85], [1.364, 8.685, 8.939], [8.898, 7.22, 9.531], [5.433, 5.454, 8.176]], "Hf": [[8.53, 6.219, 2.103], [6.177, 4.376, 4.744], [0.538, 0.188, 1.238], [8.124, 1.451, 4.525]], "O": [[10.24, 3.821, 6.784], [4.277, 6.045, 5.289], [1.392, 5.842, 7.605], [9.962, 8.361, 5.232], [0.071, 6.6, 2.934], [5.108, 2.876, 5.826], [3.737, 5.145, 7.746], [2.374, 3.709, 6.051], [10.328, 1.645, 8.253], [2.164, 1.359, 6.888], [7.306, 5.591, 0.582], [3.936, 8.336, 6.629], [7.633, 8.411, 9.187], [2.19, 0.293, 2.29], [9.156, 6.282, 6.291], [5.72, 0.862, 0.285], [7.156, 8.653, 6.004], [5.999, 4.305, 9.374], [8.372, 2.971, 0.221], [6.759, 8.985, 1.49], [1.759, 3.61, 9.039], [9.235, 9.817, 7.24], [5.736, 7.111, 7.656], [7.596, 10.194, 3.551], [5.733, 9.807, 8.283], [2.408, 5.254, 3.204], [8.056, 3.089, 8.279], [7.886, 3.314, 5.543], [2.967, 1.303, 10.138], [6.126, 3.47, 1.281], [7.114, 0.984, 6.417], [8.148, 7.696, 3.401], [1.225, 8.994, 7.166], [2.649, 7.482, 9.101], [9.651, 4.583, 1.718], [4.072, 0.411, 5.592], [6.806, 6.325, 5.146], [3.78, 2.448, 1.733], [9.957, 0.965, 5.167], [1.519, 6.833, 5.366], [3.534, 4.351, 0.153], [6.444, 4.584, 6.947], [7.792, 0.493, 9.128], [0.969, 9.542, 10.333], [10.411, 9.306, 2.754], [4.923, 6.37, 1.876], [8.927, 0.055, 0.883], [0.366, 1.898, 0.218], [4.623, 6.351, 9.702], [5.011, 1.869, 8.237], [4.857, 9.057, 10.281], [7.584, 4.781, 3.233], [10.371, 7.635, 8.651], [9.142, 2.158, 2.9], [1.876, 9.743, 4.862], [4.881, 0.201, 2.93], [3.169, 9.824, 8.498], [6.646, 2.339, 3.333], [1.572, 3.402, 1.925], [8.62, 5.561, 8.806], [5.132, 8.172, 4.006], [4.623, 4.352, 3.487], [2.613, 7.806, 3.027], [2.918, 2.125, 4.133], [1.373, 5.787, 0.291], [9.066, 7.686, 0.797]], "Ti": [[3.149, 0.314, 3.737], [9.14, 1.64, 9.638], [4.403, 0.54, 9.367], [8.652, 9.212, 2.119], [8.63, 4.467, 6.985], [6.714, 9.623, 10.21], [2.698, 5.582, 9.411], [2.211, 2.814, 0.22], [4.432, 8.141, 8.736], [2.961, 9.857, 6.567], [5.52, 7.545, 5.778], [5.407, 1.825, 1.848], [8.072, 3.311, 2.112], [1.068, 2.745, 7.541], [10.493, 9.997, 5.986], [7.426, 9.925, 7.416], [0.924, 5.186, 1.905], [2.676, 5.454, 6.24], [1.023, 7.951, 3.788], [5.346, 5.052, 0.595], [0.281, 7.091, 6.839], [3.935, 6.457, 3.336], [6.346, 2.58, 7.252]]}}, "structure_relaxed_by_dft": {"cubic_cell_side_angstrom": 10.49, "positions_angstrom": {"Al": [[8.271, 7.473, 5.177], [3.078, 3.539, 3.016], [6.028, 9.362, 3.084], [7.732, 4.329, 9.723], [3.456, 2.18, 5.847], [1.395, 8.695, 8.934], [8.896, 7.234, 9.521], [5.44, 5.443, 8.175]], "Hf": [[8.534, 6.221, 2.11], [6.175, 4.38, 4.741], [0.535, 0.198, 1.237], [8.102, 1.461, 4.539]], "O": [[10.235, 3.823, 6.767], [4.282, 6.042, 5.283], [1.405, 5.836, 7.604], [9.951, 8.372, 5.242], [0.072, 6.606, 2.935], [5.105, 2.882, 5.842], [3.746, 5.139, 7.734], [2.377, 3.701, 6.057], [10.316, 1.64, 8.218], [2.167, 1.342, 6.876], [7.303, 5.552, 0.595], [3.936, 8.326, 6.628], [7.625, 8.42, 9.157], [2.182, 0.31, 2.294], [9.159, 6.285, 6.276], [5.71, 0.86, 0.284], [7.15, 8.652, 6.005], [6.004, 4.274, 9.358], [8.378, 2.975, 0.214], [6.753, 8.985, 1.487], [1.762, 3.604, 9.006], [9.23, 9.813, 7.25], [5.735, 7.102, 7.65], [7.582, 10.193, 3.552], [5.712, 9.811, 8.278], [2.398, 5.243, 3.223], [8.066, 3.094, 8.267], [7.89, 3.326, 5.528], [2.946, 1.295, 10.125], [6.125, 3.454, 1.283], [7.112, 0.996, 6.442], [8.138, 7.695, 3.404], [1.233, 8.986, 7.158], [2.654, 7.464, 9.108], [9.652, 4.577, 1.721], [4.08, 0.409, 5.584], [6.805, 6.325, 5.142], [3.779, 2.439, 1.732], [9.941, 0.974, 5.175], [1.52, 6.842, 5.371], [3.544, 4.333, 0.131], [6.453, 4.585, 6.943], [7.791, 0.492, 9.13], [0.967, 9.538, 10.328], [10.405, 9.307, 2.755], [4.909, 6.367, 1.855], [8.926, 0.061, 0.898], [0.358, 1.903, 0.204], [4.646, 6.332, 9.69], [4.984, 1.852, 8.235], [4.851, 9.044, 10.279], [7.578, 4.777, 3.23], [10.376, 7.642, 8.647], [9.113, 2.152, 2.906], [1.886, 9.729, 4.848], [4.873, 0.191, 2.923], [3.148, 9.792, 8.503], [6.616, 2.341, 3.361], [1.584, 3.402, 1.914], [8.609, 5.575, 8.805], [5.128, 8.164, 4.001], [4.627, 4.36, 3.466], [2.61, 7.792, 3.015], [2.92, 2.128, 4.134], [1.376, 5.752, 0.285], [9.048, 7.676, 0.79]], "Ti": [[3.152, 0.312, 3.732], [9.147, 1.65, 9.617], [4.39, 0.521, 9.371], [8.646, 9.229, 2.139], [8.62, 4.473, 6.97], [6.706, 9.618, 10.214], [2.688, 5.566, 9.382], [2.211, 2.816, 0.207], [4.433, 8.124, 8.731], [2.959, 9.855, 6.558], [5.517, 7.548, 5.783], [5.405, 1.825, 1.854], [8.058, 3.315, 2.104], [1.07, 2.749, 7.509], [10.483, 10.009, 6.002], [7.423, 9.912, 7.436], [0.919, 5.183, 1.91], [2.675, 5.453, 6.23], [1.027, 7.958, 3.793], [5.335, 5.039, 0.591], [0.277, 7.094, 6.844], [3.934, 6.453, 3.327], [6.33, 2.578, 7.274]]}}, "run_times": ["melt and quench on the learned potential PET-MAD-S 1.6 (with VASP's single points, to correct its pressure), 6 runs (98 to 101 atoms): 3,634 to 3,937 s each on 4 vCPUs (Intel Xeon).", "r²SCAN+rVV10 relaxation in VASP, 6 runs (98 to 101 atoms): 528 to 5,653 s each on 16 vCPUs (AMD EPYC).", "r²SCAN response to a field in VASP, 4 runs (101 atoms): 1,757 to 2,026 s each on 16 vCPUs (AMD EPYC).", "r²SCAN+rVV10 force constants in VASP, 4 runs (101 atoms): 788 to 1,023 s each on 16 vCPUs (AMD EPYC).", "r²SCAN+rVV10 elastic constants in VASP, 5 runs (98 to 101 atoms): 1,145 to 2,844 s each on 16 vCPUs (AMD EPYC).", "HSE06 levels in VASP, 4 runs (101 atoms): 267 to 495 s each on 16 vCPUs (AMD EPYC).", "r²SCAN optical spectrum in VASP, 4 runs (101 atoms): 566 to 852 s each on 16 vCPUs (AMD EPYC).", "r²SCAN+rVV10 elastic constants in VASP, with no result: 3,229 s on 16 vCPUs (AMD EPYC)."]}